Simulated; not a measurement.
{"title": "Diffusion of V through Os, by vacancies", "series": ["Guests in Os, on the host's site", "V in elemental metals, on the host's site"], "method": "Plane-wave PAW DFT in our DFT code, in a neutral periodic cell of the ideal crystal, of fixed size, at 0 K, with no zero-point energy or spin–orbit coupling. The learned potential PET-OMat-S 1.0 proposed starting structures, and gives none of the values. r²SCAN relaxed them with quicker settings: a 3×3×2 k-mesh, a smearing of 0.2 eV, coarser grids, larger cores for a host's late metals, and plane waves that fade out around 390 eV. r²SCAN's energies are single points at those structures, on a 6×6×5 mesh (interpolated from a coarser one) with that cutoff at 570 eV and a search for lower electronic and magnetic states, and are extrapolated from a smearing of 0.1 eV to none. PBEsol, RPBE and optB86b-vdW gave single points on the coarse mesh, with spin only where r²SCAN has moments and with those structures stretched to each one's own lattice, and take r²SCAN's correction for the mesh.", "search": "The potential found 8 forms and tried 35 paths between them. r²SCAN then made 9 relaxations, screened the saddles that could matter by single points, and made 11 climbing-image elastic bands, from bent starts. No saddle's vibrations were calculated. The search allows one vacancy, within 4.9 Å of the guest, and at most one host atom on a wrong site, so it leaves out clusters of vacancies. This is diffusion through the perfect lattice, while in a real film grain boundaries are often much faster.", "definitions": "The migration barrier is the highest saddle of the lowest path found on which the guest can travel without end, over the defect's lowest form. The pair has to travel as a whole, so the vacancy must also get round the guest, or leave it and come back. A binding energy is positive where the two attract. The activation energies are the highest saddle over the lone guest on its site, with and without the cost of making the vacancy, and hold at low temperature while few guests are paired. But where a vacancy costs less than the binding energy, most guests on these sites are paired in equilibrium, so the one with equilibrium vacancies counts from the pair, and equals the migration barrier. Clusters aren't allowed for. A guest that prefers another sort of site has to pay that difference too. A removed host atom joins the host. A relaxation volume is by how much the defect would swell the crystal at a fixed shape (which the bulk modulus also assumes), and directions are on the conventional cell's three axes.", "known_errors": "Against measurements, the main method's activation energies were 7% off on average (0.23 eV, and at worst 32% too low, for Pt in Pt) for self-diffusion in 9 metals, and 6% off on average (0.22 eV, and at worst 17% too high, for Al in Zr) for 14 solutes in Ni, W, Ti and Zr. Differences between guests in one host were off by 0.28 eV, which is 74% of their mean size, and 10 of the 11 over 0.3 eV had the right sign. That misses our mark for the differences. The barrier wasn't checked apart from the other terms. In tests, a final mesh 1.6 times as dense moved 9 barriers by 0.01 eV on average (0.4% of their size, and 0.03 eV at most), and 21 vacancies' formation energies by 0.03 eV on average (1.4% of their size, and 0.13 eV at most). Cells of twice the size moved 14 barriers by 0.09 eV on average (3.0% of their size, and 0.39 eV at most), and 12 vacancies' formation energies by 0.07 eV on average (2.3% of their size, and 0.29 eV at most). VASP in our DFT code's place moved 7 barriers by 0.01 eV on average (0.3% of their size, and 0.02 eV at most), and 4 vacancies' formation energies by 0.01 eV on average (0.3% of their size, and 0.02 eV at most). The search can miss a lower path or form. Of 53 routes that a test searched again, twice as hard and with other potentials, 4 ended with a saddle or a resting form over 0.1 eV lower, and 2 with one that much higher, by up to 23% of the barrier. Binding energies are less sure in proportion. The denser mesh moved 7 of them by 0.03 eV on average (9% of their size, and 0.06 eV at most), and the larger cells moved 10 by 0.04 eV (10%, and 0.14 eV at most).", "host": {"name": "Os", "structure": "hexagonal close-packed", "space_group": "P6_3/mmc (194)", "r²SCAN lattice constants, Å": [2.738, 2.738, 4.318], "r²SCAN bulk modulus, GPa": 427, "supercell": "96 sites, at least 10.95 Å from their images"}, "values": {"migration barrier, eV": {"r²SCAN": 3.09, "PBEsol": 3.14, "RPBE": 2.9, "optB86b-vdW": 2.99}, "vacancy's formation energy, eV": {"r²SCAN": 3.27, "PBEsol": 3.48, "RPBE": 3.08, "optB86b-vdW": 3.31}, "activation energy with equilibrium vacancies, eV": {"r²SCAN": 6.4, "PBEsol": 6.66, "RPBE": 6.01, "optB86b-vdW": 6.34}, "binding energy of the lowest pair, eV": {"r²SCAN": -0.03, "PBEsol": -0.03, "RPBE": -0.03, "optB86b-vdW": -0.04}, "activation energy at a fixed concentration of vacancies, eV": {"r²SCAN": 3.12, "PBEsol": 3.18, "RPBE": 2.94, "optB86b-vdW": 3.03}, "r²SCAN binding energy of a pair 4.71 Å apart, partly with the quicker settings, eV": -0.02, "the path's highest hop that moves the guest": {"in which": "the guest moves 2.59 Å", "its top over the lowest pair, eV": {"r²SCAN": 1.59, "PBEsol": 1.69, "RPBE": 1.53, "optB86b-vdW": 1.65}}, "directions": "That barrier is for travel within the (0 0 1) plane or any equivalent. A vacancy that goes further than 4.9 Å from the guest wasn't tried, and might open more directions at that barrier.", "migration barrier in all three dimensions (an upper bound), eV": {"r²SCAN": 3.15, "PBEsol": 3.19, "RPBE": 2.97, "optB86b-vdW": 3.02}, "agreement": "r²SCAN, PBEsol, RPBE and optB86b-vdW put the migration barrier from 2.90 to 3.14 eV, a spread of 8% of r²SCAN's value."}, "rates": {"about": "Each is log₁₀ of a rate in s⁻¹, as ν exp(−E/kT) with that functional's energy. ν is 3.3 THz, the frequency in a sine-shaped well of the limiting hop's r²SCAN height, length and mass. That leaves out the entropy and the number of equivalent hops, which can add two or more decades, and an error of 0.1 eV is 0.75 decades at 400 °C.", "one pair's passages over the highest saddle": {"100 °C": {"r²SCAN": -29.3, "PBEsol": -29.9, "RPBE": -26.7, "optB86b-vdW": -27.9}, "400 °C": {"r²SCAN": -10.6, "PBEsol": -11.0, "RPBE": -9.2, "optB86b-vdW": -9.9}, "800 °C": {"r²SCAN": -2.0, "PBEsol": -2.2, "RPBE": -1.1, "optB86b-vdW": -1.5}}, "one guest atom's, with equilibrium vacancies": {"100 °C": {"r²SCAN": -73.9, "PBEsol": -77.4, "RPBE": -68.7, "optB86b-vdW": -73.1}, "400 °C": {"r²SCAN": -35.4, "PBEsol": -37.3, "RPBE": -32.5, "optB86b-vdW": -34.9}, "800 °C": {"r²SCAN": -17.5, "PBEsol": -18.7, "RPBE": -15.7, "optB86b-vdW": -17.2}}}, "the lowest form, in r²SCAN": {"form": "The guest is on a site of Os, 0.01 Å from its centre. Empty site: Os (4.8 Å from the guest).", "guest's nearest atoms' distances, Å": {"Os": [2.66, 2.66, 2.67, 2.67, 2.67, 2.67, 2.72, 2.72, 2.73, 2.74, 2.75, 2.75]}, "guest's Bader charge, e": 1.26, "guest's Bader volume, Å³": 8.5, "guest's moment, μB": 0.0, "relaxation volume, Å³": -5.0, "atoms around the guest (x y z from it, Å)": "Os -1.35 -0.78 -2.15; Os -1.35 -0.78 2.15; Os 0.00 1.58 2.15; Os 0.00 1.58 -2.15; Os 1.37 -0.79 -2.15; Os 1.37 -0.79 2.15; Os -2.72 0.01 0.00; Os -1.35 -2.36 0.00; Os -1.36 2.37 0.00; Os 1.37 -2.37 0.00; Os 1.39 2.37 0.00; Os 2.75 0.02 0.00"}, "the highest saddle, in r²SCAN": {"on a hop in which": "an atom of Os moves 2.72 Å", "that atom's nearest atoms' distances, Å": {"V": [2.4], "Os": [2.45, 2.52, 2.53, 2.81, 2.81, 2.93, 2.93]}, "guest's nearest atoms' distances, Å": {"Os": [2.4, 2.55, 2.6, 2.6, 2.69, 2.69, 2.72, 2.72, 2.76, 2.76, 2.77]}, "guest's Bader charge, e": 1.23, "guest's Bader volume, Å³": 8.4, "guest's moment, μB": 0.0, "relaxation volume, Å³": -2.1, "atoms around the guest (x y z from it, Å)": "Os 0.00 -0.98 2.19; Os 0.00 1.53 -2.03; Os -1.37 -0.86 -2.03; Os 1.37 -0.86 -2.03; Os -1.37 2.30 0.14; Os 1.37 2.30 0.14; Os -2.71 -0.09 0.14; Os 2.71 -0.09 0.14; Os 1.34 -2.41 0.18; Os -1.34 -2.41 0.18; Os 0.00 1.54 2.30"}, "path": {"about": "Energies here are r²SCAN's with the quicker settings, over form A, which is the lowest with the final ones. These hops can be repeated without end, and each round advances the guest by 1.37 Å along [0 1 0] on average.", "forms": {"A": {"energy, eV": 0.0, "form": "The guest is on a site of Os, 0.01 Å from its centre. Empty site: Os (4.8 Å from the guest)."}, "B": {"energy, eV": -0.01, "form": "The guest is on a site of Os, 0.04 Å from its centre. Empty site: Os (2.6 Å from the guest)."}}, "hops": [{"from": "B", "to": "B", "in which": "an atom of Os moves 2.72 Å", "top, eV": 3.12}, {"from": "B", "to": "B", "in which": "the guest moves 2.59 Å", "top, eV": 1.58}]}, "run_times": ["r²SCAN relaxation of the perfect supercell, in our DFT code (96 atoms): 90 s on 16 vCPUs (AMD EPYC).", "r²SCAN single points at the full cutoff, on the fine mesh with a search for lower electronic states, and on the coarse mesh, in our DFT code, 2 runs (95 to 96 atoms): 1,422 to 1,762 s each on 16 vCPUs (AMD EPYC).", "single points in PBEsol, RPBE, optB86b-vdW, in our DFT code, 2 runs (95 to 96 atoms): 238 to 382 s each on 8 vCPUs (AMD EPYC).", "relaxations of a reference crystal or molecule in each functional, in our DFT code, 4 runs (1 to 2 atoms): 5 to 28 s each on 8 vCPUs (AMD EPYC, AMD EPYC 9755).", "a search for forms and paths with the learned potential PET-OMat-S 1.0, which only proposes structures (95 atoms): 376 s on 8 vCPUs (AMD EPYC).", "a stretch of the search for the lowest path, which is many r²SCAN relaxations and elastic bands, in our DFT code (95 atoms): 265 s on one H100.", "r²SCAN single points at the full cutoff, on the fine mesh with a search for lower electronic states, and on the coarse mesh, in our DFT code, 7 runs (95 to 96 atoms): 41 to 76 s each on one H100.", "single points in PBEsol, RPBE, optB86b-vdW, in our DFT code, 2 runs (95 to 96 atoms): 15 to 94 s each on one H100.", "a search for single sites' forms with the learned potential PET-OMat-S 1.0, which only proposes structures, 2 runs (95 to 96 atoms): 33 to 122 s each on 4 vCPUs (AMD EPYC, Intel Xeon).", "r²SCAN relaxations of one site, in our DFT code, 2 runs (95 to 96 atoms): 135 to 345 s each on 8 vCPUs (AMD EPYC, AMD EPYC 9755)."]}